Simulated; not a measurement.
{"formula": "BaAl2Se4", "space_group": "I4/m", "property": "relaxed structure and formation energy", "method": {"name": "r²SCAN+rVV10", "program": "dft"}, "notes": ["A learned potential took the relaxation's first steps, and DFT finished it. No distortion of lower symmetry was looked for, except any that an order of spins or orbitals brings, so the crystal may be unstable against one.", "The hull is built from a list of measured and predicted phases of these elements, in the same method. Most of those were relaxed by a learned potential and then loosely by DFT, which in a few left the potential's cell as it was.", "The formation energy is relative to bcc Ba, fcc Al and trigonal Se.", "The gap in r²SCAN+rVV10 is typically 20 to 30% too narrow, by our tests."], "values": {"formation_energy_eV_per_atom": -1.456, "energy_above_hull_meV_per_atom": 61, "cohesive_energy_eV_per_atom": 4.39, "band_gap_eV": 3.06, "gap_is_direct": false, "least_direct_gap_eV": 3.14, "density_g_per_cm3": 4.33, "volume_Å3_per_atom": 27.8, "magnetic_order": "none", "dimensions_of_bonding": 3, "is_polar": false, "nearest_neighbours_Å": {"Al–Se": 2.39, "Ba–Se": 3.34}, "neighbours": {"Ba": "12 Se (4 at 3.34 and 8 at 4.04 Å) [distorted BaSe₁₂ cuboctahedron]", "Al": "4 Se at 2.39 Å [AlSe₄ tetrahedron, angles 103 to 113°]", "Se": "2 Al at 2.39 Å (77° apart) and 3 Ba (1 at 3.34 and 2 at 4.04 Å)"}, "shortest_distances_of_other_pairs_Å": {"Al–Al": 2.98}, "lowest_mixture_of_other_formulas": [{"formula": "BaAl4Se7", "space_group": "Pc", "share_of_atoms": 0.686, "formation_energy_eV_per_atom": -1.286, "structure_is_from": "the Materials Project"}, {"formula": "Ba3Al2Se6", "space_group": "C2/c", "share_of_atoms": 0.314, "formation_energy_eV_per_atom": -1.842, "structure_is_by_analogy": true}], "energy_above_that_mixture_meV_per_atom": 5}, "measured": ["Measured on BaAl2Se4 (P4/nnc): density 4.18 g/cm³ (directly measured density)."], "structure": {"cell": {"a": 8.082, "c": 5.959}, "sites": [["Ba", "2a", 0, 0, 0], ["Al", "4d", 0, 0.5, 0.25], ["Se", "8h", 0.1895, 0.3671, 0]], "relaxed_in": "r²SCAN+rVV10", "before_relaxation": {"source": "a calculated one from the Alexandria database", "space_group": "I4/m", "cell": {"a": 8.263, "c": 6.083}, "sites": [["Ba", "2a", 0, 0, 0], ["Al", "4d", 0, 0.5, 0.25], ["Se", "8h", 0.182, 0.3637, 0]]}}, "notes_on_the_results": {"notes": ["Through its 12 Se, Ba shares faces with 2 Ba, edges with 8 Ba and 8 Al, and corners with 8 Al. Through its 4 Se, Al shares edges with 4 Ba and 2 Al, and corners with 4 Ba.", "The crystal lies 61 meV per atom above another structure of this formula, one from the Materials Project in space group Cccm. That structure has a formation energy of −1.517 eV per atom and 28.6 Å³ per atom, and is listed with 14 atoms in its primitive cell. On its own mesh of k-points, that structure's gap is 3.5 eV in r²SCAN+rVV10.", "No moments survive from a start with parallel spins.", "The band gap is indirect, from a point near k = (0.33, 0.58, 0) to the zone-boundary point k = (0.5, 0.5, 0). At their nearest, the two edges' k-points lie 0.15 Å⁻¹ apart. The least direct gap lies at a point near k = (0.43, 0.54, 0). Here k is in the reciprocal axes of the conventional cell."], "on_the_method": {"known_error": "On compounds with a large volume per atom in our tests, it missed measured formation enthalpies by 0.06 eV per atom and volumes by 1.7% on average. Its competing phases and elements may have used any of our builds. Put on one zero, their energies agreed within 0.13 meV per atom in nine of ten, but about one magnetic run in fifty ended in another state."}}, "run_times": {"relaxation_and_ground_state": ["The learned potential PET-MAD, first guess at the structure, which DFT may not use (7 atoms): 9 s on 4 vCPUs (AMD EPYC).", "r²SCAN+rVV10 single point, 2 runs (7 atoms): 5 s (45 k-points, spin-polarised) and 6 s (256 k-points) on 4 vCPUs (AMD EPYC).", "r²SCAN+rVV10 relaxation (7 atoms, 45 k-points, 5 steps): 11 s on 4 vCPUs (AMD EPYC).", "r²SCAN+rVV10 single point with band energies, 4 runs (7 atoms, 45 k-points): from 7 s (bands at 42 k-points) to 8 s (bands at 20 k-points) on 4 vCPUs (AMD EPYC), summing to 30 s.", "Together these used 4.1 vCPU-minutes."]}}